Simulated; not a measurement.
{"material": "Pm-3m TaIr₃(111) on Fm-3m PtSn₂(111)", "family": "joints between two conductors", "design": {"substrate": "PtSn2", "film": "TaIr3", "fit": 1}, "method": "One abrupt interface between two stoichiometric slabs in vacuum, at 0 K, with the film strained to the substrate. Each crystal was relaxed beforehand in r²SCAN+rVV10 in VASP. The learned potential PET-MAD ranked its faces and endings, and with D3 chose the arrangement, and but for a ferromagnet set the film's thinning and inner displacements and each slab's far face, which DFT holds as they are. r²SCAN+rVV10 in our DFT code (PAW, 480 eV, dipole correction) relaxed up to 6 Å on each side of the interface, and the same atoms of each slab alone, for up to three pairs of endings. The values are those of the pair with the highest work of separation less what its two cuts cost in the potential.", "check_against_measurements": {"summary": "The works were compared with published values for 30 pairs. The 6 pairs of solid elements, whose values rest on estimated surface energies, were 0.27 J/m² off (root mean square), but the 24 of a metal on a carbide, nitride or boride, mostly measured as liquid drops and then raised by 28% (the median by which the solid metals' calculated surface energies exceed their liquids' measured surface tensions), were 1.3 J/m² too high on average, and their differences hardly beat predicting none (1.15 against 1.26 J/m²). The work functions of 41 faces, nearly all of elements, were 0.31 eV off, and 0.11 eV too low on average. Works between other compounds, and the distance, are unchecked. About a fifth of the library was added after this comparison: most of its magnets, ordered alloys and semimetals, every crystal of over 24 atoms, and those with Pr, Nd or a noble gas.", "properties": {"work of separation": {"bar": "missed, with an error in a change of 1.18 J/m², against a bar of 0.45 and 1.44 for predicting no change", "least_change_taken_as_resolved": "1.45 J/m²"}, "contact potential": {"bar": "missed, with an error in a change of 0.41 eV, against a bar of 0.30 and 0.82 for predicting no change", "least_change_taken_as_resolved": "0.45 eV"}}}, "warnings": ["Nothing tests whether the two crystals would react, or whether this interface could be grown. Other faces, endings or oxygen contents can give very different values."], "substrate": {"formula": "PtSn2", "space_group": "Fm-3m", "lattice_lengths_A": [6.455, 6.455, 6.455], "face": "(111)", "cells_in_the_ending": 1, "outer_planes_before_relaxing": "Sn, Pt at 0.9 Å, Sn at 1.9 Å", "bare_work_function_eV": 4.32}, "film": {"formula": "TaIr3", "space_group": "Pm-3m", "lattice_lengths_A": [3.886, 3.886, 3.886], "face": "(111)", "cells_in_the_ending": 1, "outer_planes_before_relaxing": "TaIr₃, TaIr₃ at 2.2 Å", "bare_work_function_eV": 5.52}, "fit": "3 cells of TaIr₃(111) on 4 of PtSn₂(111), with [11-2] along [10-1], in 72.2 Å² and 120 atoms; the film is strained by −4.1% and −4.1% in the plane and +1.7% along its normal", "values": {"work_of_separation_J_per_m2": 2.42, "shortest_distance_across_A": 2.63, "contact_potential_eV": 1.2}, "standard_errors": {}, "definitions": {"work_of_separation_J_per_m2": "The energy to part the interface into two relaxed slabs, with the film still strained.", "shortest_distance_across_A": "The shortest distance between an atom of the substrate and one of the film.", "contact_potential_eV": "The film's work function less the substrate's, on the bare faces that join."}, "search": ["the learned potential PET-MAD, with D3's dispersion, relaxed 32 placings, and has a work of separation of 2.60 J/m² for this one", "PtSn₂ ends, before relaxing and in one cell of its face, in Sn, Pt at 0.9 Å, Sn at 1.9 Å", "TaIr₃ ends, before relaxing and in one cell of its face, in TaIr₃, TaIr₃ at 2.2 Å"], "other_endings": [], "bonding": "shortest distance across 2.63 Å (Ir–Sn, the film's atom first); contacts within 1.17 times their covalent radii and 0.7 Å of both atoms' shortest: Ir–Sn 12.5 per nm² at 2.63–2.79 Å, Ta–Pt 4.2 per nm² at 2.86–2.87 Å, Ta–Sn 4.2 per nm² at 2.95 Å, Ir–Pt 8.3 per nm² at 2.95–3.03 Å", "structure": {"cell_A": [[9.129, 0.0, 0.0], [-4.564, 7.906, 0.0], [0.0, 0.0, 40.32]], "symbols": "Sn Pt Sn Sn Pt Sn Sn Pt Sn Sn Pt Sn Sn Pt Sn Sn Pt Sn Sn Pt Sn Sn Pt Sn Sn Pt Sn Sn Pt Sn Sn Pt Sn Sn Pt Sn Sn Pt Sn Sn Pt Sn Sn Pt Sn Sn Pt Sn Ta Ir Ir Ir Ta Ir Ir Ir Ta Ir Ir Ir Ta Ir Ir Ir Ta Ir Ir Ir Ta Ir Ir Ir Ta Ir Ir Ir Ta Ir Ir Ir Ta Ir Ir Ir Ta Ir Ir Ir Ta Ir Ir Ir Ta Ir Ir Ir Ta Ir Ir Ir Ta Ir Ir Ir Ta Ir Ir Ir Ta Ir Ir Ir Ta Ir Ir Ir Ta Ir Ir Ir", "substrate_atoms": 48, "positions_from_the_learned_potential_A": [[-0.0, 2.62, 6.92], [4.56, 7.9, 8.02], [2.28, 1.31, 8.8], [4.56, 7.9, 10.73], [2.28, 1.32, 11.65], [0.0, 2.64, 12.58], [2.28, 1.32, 14.44], [-0.01, 2.66, 15.36], [0.0, 0.0, 16.18], [-0.04, 2.69, 18.1], [-0.0, 0.0, 18.85], [2.12, 1.43, 19.77], [-2.28, 6.58, 6.92], [6.85, 3.94, 8.02], [0.0, 5.26, 8.8], [6.85, 3.95, 10.73], [0.0, 5.27, 11.65], [-2.28, 6.59, 12.58], [0.0, 5.27, 14.44], [-2.26, 6.58, 15.37], [6.82, 3.96, 16.34], [-2.22, 6.59, 18.12], [6.88, 3.83, 19.34], [0.01, 5.26, 19.85], [4.56, 2.62, 6.92], [0.0, 7.9, 8.02], [6.85, 1.31, 8.8], [-0.0, 7.9, 10.73], [6.85, 1.32, 11.65], [4.56, 2.64, 12.58], [6.85, 1.32, 14.44], [4.57, 2.63, 15.41], [4.57, 0.02, 16.34], [4.57, 2.62, 18.22], [4.42, 0.03, 19.37], [6.83, 1.14, 19.77], [2.28, 6.58, 6.92], [2.28, 3.94, 8.02], [4.57, 5.26, 8.8], [2.28, 3.95, 10.73], [4.56, 5.27, 11.65], [2.28, 6.59, 12.58], [4.56, 5.27, 14.44], [2.27, 6.58, 15.36], [2.3, 3.94, 16.34], [2.24, 6.55, 18.1], [2.36, 4.05, 19.27], [4.71, 5.35, 19.76], [-0.01, 5.28, 33.4], [2.26, 1.33, 33.39], [2.27, 3.95, 33.38], [0.0, 2.64, 33.38], [1.51, 2.64, 31.22], [-0.78, 6.6, 31.14], [-0.77, 3.96, 31.14], [1.51, 5.28, 31.14], [7.59, 2.64, 28.88], [0.74, 3.96, 28.88], [0.74, 1.33, 28.88], [-1.54, 5.28, 28.88], [-0.02, 5.28, 26.64], [2.27, 1.33, 26.6], [2.27, 3.96, 26.59], [-0.02, 2.64, 26.6], [1.51, 2.63, 24.27], [-0.78, 6.59, 24.33], [-0.77, 3.96, 24.33], [1.5, 5.28, 24.33], [3.0, 5.28, 22.08], [0.76, 3.94, 22.08], [0.74, 1.31, 22.08], [-1.56, 5.27, 22.07], [9.12, 0.0, 33.4], [6.83, 3.97, 33.39], [-2.3, 6.58, 33.38], [4.57, 5.28, 33.38], [6.07, 5.28, 31.22], [8.35, 1.33, 31.14], [3.79, 6.6, 31.14], [1.51, 0.01, 31.14], [3.03, 5.28, 28.88], [5.31, 6.6, 28.88], [5.31, 3.96, 28.88], [7.59, 0.01, 28.88], [9.11, 0.01, 26.64], [6.83, 3.96, 26.59], [-2.3, 6.59, 26.6], [4.55, 5.27, 26.6], [6.06, 5.28, 24.26], [8.36, 1.32, 24.36], [3.79, 6.6, 24.35], [1.5, 0.0, 24.35], [-1.52, 7.88, 22.08], [5.3, 6.61, 22.08], [5.31, 3.94, 22.03], [7.61, 0.0, 22.09], [4.55, 2.64, 33.4], [2.26, 6.6, 33.39], [6.83, 1.31, 33.38], [4.57, 0.0, 33.38], [6.07, 0.01, 31.22], [3.79, 3.96, 31.14], [3.79, 1.32, 31.14], [6.07, 2.64, 31.14], [3.03, 0.01, 28.88], [5.31, 1.33, 28.88], [0.74, 6.6, 28.88], [3.03, 2.64, 28.88], [4.55, 2.64, 26.63], [2.26, 6.6, 26.6], [6.83, 1.33, 26.6], [4.55, 0.01, 26.59], [6.07, 0.02, 24.26], [3.79, 3.96, 24.31], [3.78, 1.33, 24.3], [6.07, 2.64, 24.3], [-1.52, 2.67, 22.08], [5.29, 1.33, 22.03], [0.75, 6.61, 22.06], [3.03, 2.65, 22.04]], "relaxed_positions_A": [[-0.0, 2.62, 6.92], [4.56, 7.9, 8.02], [2.28, 1.31, 8.8], [4.56, 7.9, 10.73], [2.28, 1.32, 11.65], [0.0, 2.64, 12.58], [2.28, 1.32, 14.44], [-0.04, 2.66, 15.32], [-0.01, 0.0, 16.13], [-0.1, 2.69, 18.12], [0.03, -0.01, 18.75], [2.02, 1.48, 19.88], [-2.28, 6.58, 6.92], [6.85, 3.94, 8.02], [0.0, 5.26, 8.8], [6.85, 3.95, 10.73], [0.0, 5.27, 11.65], [-2.28, 6.59, 12.58], [0.0, 5.27, 14.44], [-2.25, 6.61, 15.32], [6.77, 3.98, 16.37], [-2.14, 6.63, 18.11], [6.9, 3.71, 19.64], [0.0, 5.27, 19.91], [4.56, 2.62, 6.92], [0.0, 7.9, 8.02], [6.85, 1.31, 8.8], [-0.0, 7.9, 10.73], [6.85, 1.32, 11.65], [4.56, 2.64, 12.58], [6.85, 1.32, 14.44], [4.55, 2.64, 15.34], [4.6, 0.06, 16.38], [4.57, 2.63, 18.36], [4.34, 0.07, 19.65], [6.86, 0.99, 19.87], [2.28, 6.58, 6.92], [2.28, 3.94, 8.02], [4.57, 5.26, 8.8], [2.28, 3.95, 10.73], [4.56, 5.27, 11.65], [2.28, 6.59, 12.58], [4.56, 5.27, 14.44], [2.26, 6.56, 15.33], [2.29, 3.89, 16.36], [2.32, 6.45, 18.12], [2.47, 4.11, 19.66], [4.85, 5.44, 19.88], [-0.0, 5.26, 33.53], [2.27, 1.32, 33.52], [2.28, 3.93, 33.52], [0.01, 2.62, 33.52], [1.52, 2.63, 31.35], [-0.77, 6.58, 31.27], [-0.76, 3.94, 31.27], [1.52, 5.26, 31.27], [7.6, 2.63, 29.01], [0.75, 3.95, 29.01], [0.75, 1.31, 29.01], [-1.53, 5.26, 29.01], [-0.01, 5.27, 26.75], [2.28, 1.32, 26.72], [2.28, 3.94, 26.71], [-0.0, 2.63, 26.72], [1.52, 2.62, 24.34], [-0.77, 6.58, 24.43], [-0.76, 3.94, 24.43], [1.52, 5.27, 24.43], [3.03, 5.29, 22.2], [0.78, 3.94, 22.15], [0.75, 1.3, 22.2], [-1.54, 5.25, 22.16], [9.13, -0.01, 33.53], [6.84, 3.95, 33.52], [-2.29, 6.56, 33.52], [4.58, 5.26, 33.52], [6.08, 5.26, 31.35], [8.36, 1.31, 31.27], [3.8, 6.58, 31.27], [1.52, -0.01, 31.27], [3.04, 5.26, 29.01], [5.32, 6.58, 29.01], [5.32, 3.95, 29.01], [7.6, -0.01, 29.01], [9.12, -0.0, 26.76], [6.84, 3.95, 26.72], [-2.29, 6.58, 26.71], [4.56, 5.26, 26.72], [6.07, 5.27, 24.34], [8.37, 1.32, 24.49], [3.8, 6.59, 24.49], [1.52, -0.01, 24.49], [-1.53, 7.89, 22.2], [5.32, 6.61, 22.2], [5.34, 3.93, 22.16], [7.63, -0.01, 22.19], [4.56, 2.62, 33.53], [2.27, 6.59, 33.52], [6.84, 1.29, 33.52], [4.58, -0.01, 33.52], [6.08, -0.01, 31.35], [3.8, 3.94, 31.27], [3.8, 1.31, 31.27], [6.08, 2.63, 31.27], [3.04, -0.01, 29.01], [5.32, 1.31, 29.01], [0.75, 6.58, 29.01], [3.04, 2.63, 29.01], [4.56, 2.63, 26.75], [2.27, 6.59, 26.72], [6.84, 1.31, 26.71], [4.56, -0.0, 26.72], [6.09, 0.0, 24.34], [3.81, 3.96, 24.43], [3.79, 1.31, 24.43], [6.09, 2.63, 24.44], [-1.5, 2.64, 22.2], [5.31, 1.31, 22.16], [0.75, 6.61, 22.14], [3.05, 2.66, 22.16]], "largest_force_eV_per_A": 0.045}, "run_times": ["structure search with the learned potential PET-MAD and D3 (120 atoms): 132 s on 16 vCPUs (AMD EPYC).", "r²SCAN+rVV10 relaxation of a slab in our DFT code, 3 runs (48 to 120 atoms): 47 to 339 s each on 16 vCPUs (AMD EPYC).", "r²SCAN+rVV10 single point of a slab in our DFT code, 3 runs (48 to 120 atoms): 90 to 347 s each on 16 vCPUs (AMD EPYC, Intel Xeon)."]}